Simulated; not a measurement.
{"formula": "CaBi2SnO6", "space_group": "R3", "property": "elastic stiffness", "method": {"name": "r²SCAN, from the stresses under strains of about 1% with the atoms relaxed, at 0 K", "program": "dft", "known_error": "In our tests of r²SCAN on semiconductors and insulators without moments, the bulk modulus was typically 6% from the measured one (167 crystals), and the shear modulus 4%, mostly too high (57)."}, "notes": ["The constants are the independent ones, in Voigt's notation, with x along a and y in the plane of a and b.", "The first three moduli are a polycrystal's, as Hill's means of Reuss's and Voigt's bounds, and they give the sound speeds and the Debye temperature. The hydrostatic bulk modulus is a single crystal's, in the limit of zero pressure. The minimum conductivity is Cahill's estimate of what vibrations alone would carry in the same solid fully disordered, at high temperature, and isn't the crystal's.", "An elastically stable crystal can still have unstable vibrations.", "The values leave out spin–orbit coupling.", "The remaining notes are on the crystal's structure and ground state.", "With spin–orbit coupling a gap in r²SCAN is usually too narrow, so it needn't be nearer the real one than the gap without."], "caution": "Some of these results are doubtful; see the notes after them.", "values": {"bulk_modulus_GPa": 77.9, "shear_modulus_GPa": 24.0, "young_modulus_GPa": 65.3, "poisson_ratio": 0.36, "elastically_stable": true, "elastic_constants_GPa": {"C11": 148, "C12": 105, "C13": 35.7, "C33": 98.8, "C44": 31.3, "C14": 6.2, "C15": -15.7}, "density_g_per_cm3": 7.53, "hydrostatic_bulk_modulus_GPa": 72.9, "bulk_modulus_bounds_GPa": [72.9, 83.0], "shear_modulus_bounds_GPa": [16.7, 31.3], "universal_anisotropy_index": 4.5, "bulk_over_shear_modulus": 3.24, "young_moduli_along_x_y_z_GPa": [43.9, 43.9, 88.7], "linear_compressibilities_along_x_y_z_per_TPa": [2.82, 2.82, 8.09], "longitudinal_sound_speed_km_per_s": 3.82, "transverse_sound_speed_km_per_s": 1.79, "mean_sound_speed_km_per_s": 2.01, "debye_temperature_K": 244, "minimum_lattice_thermal_conductivity_W_per_m_K": 0.68}, "structure": {"cell": {"a": 5.89, "c": 14.804}, "sites": [["Ca", "3a", 0, 0, 0], ["Bi", "3a", 0, 0, 0.2175], ["Bi", "3a", 0, 0, 0.717], ["Sn", "3a", 0, 0, 0.5082], ["O", "9b", 0.0111, 0.4187, 0.7793], ["O", "9b", 0.033, 0.7551, 0.6069]], "relaxed_in": "r²SCAN", "starting_structure": "a calculated one from the Alexandria database"}, "ground_state": {"method": "r²SCAN", "program": "dft", "energy_above_hull_meV_per_atom": 39, "magnetic_order": "none"}, "notes_on_the_results": {"notes": ["The crystal is so anisotropic that its polycrystal's shear modulus, and what follows from that, is only a rough guide.", "The remaining notes are on the crystal's structure and ground state.", "Without spin–orbit coupling, a wide gap in r²SCAN of an oxide of Bi is typically within about 10% of the measured edge of absorption."]}, "run_times": {"this_property": ["r²SCAN relaxation in a fixed cell for the elastic constants, 4 runs (10 atoms, 5×5×5 k-mesh, 6 steps): 16 to 24 s each on 16 vCPUs (AMD EPYC), summing to 75 s.", "r²SCAN relaxation in a fixed cell for the elastic constants (10 atoms, 5×5×5 k-mesh, 2 steps): 15 s on 4 vCPUs (AMD EPYC).", "Together these used 21 vCPU-minutes."]}}